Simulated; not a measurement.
{"formula": "PbTe", "space_group": "Fm-3m", "property": "an insulator's onset of absorption, refractive index and limiting solar efficiency", "method": {"name": "an absorption spectrum, starting from the crystal as relaxed in r²SCAN+rVV10", "program": "dft", "settings": {"gap": "G0W0", "wavelength": 589, "thickness": 500}, "run_in": "r²SCAN+rVV10", "by_quantity": ["optical gap: r²SCAN+rVV10 with independent particles and G₀W₀'s gap, where absorption reaches 1 per μm", "band gap: G₀W₀ from r²SCAN", "birefringence: r²SCAN+rVV10 with independent particles and G₀W₀'s gap, at long wavelengths; in size", "electronic permittivity: r²SCAN+rVV10 with independent particles and G₀W₀'s gap", "refractive index: r²SCAN+rVV10 with independent particles and G₀W₀'s gap, at long wavelengths"], "in_general": "Direct transitions are summed as independent particles, usually on r²SCAN's bands, and all are moved by one shift, to the chosen method's least direct gap. Excitons, local fields, phonons and spin–orbit coupling are left out. Abbe numbers are typically a quarter too high, and absorption near the edge is often only half the measured. The DFT code gives the shifted dielectric function and the gap's transitions, from few k-points, since it interpolates by k·p theory. Our own scripts work out the absorption, indices, Kane energy and a film's limiting efficiency under NREL's ASTM G173 spectrum.", "caveats": ["A shift to G₀W₀'s gap, with no excitons to draw the absorption back down, tends to make the index and its dispersion too low, most where the gap is wide."]}, "notes": ["A shift to G₀W₀'s gap, with no excitons to draw the absorption back down, tends to make the index and its dispersion too low, most where the gap is wide. Our tests of the index and the Abbe number were with HSE06's gap."], "structure": {"cell": {"a": 6.492}, "sites": [["Pb", "4a", 0, 0, 0], ["Te", "4b", 0.5, 0.5, 0.5]], "relaxed_in": "r²SCAN+rVV10", "starting_structure": "a measured one from the Crystallography Open Database"}, "values": {"photon_energy_at_which_absorption_reaches_1_per_μm_in_eV": 1.46, "height_of_the_onset_of_absorption_above_the_band_gap_in_eV": 0.21, "Kane_energy_of_the_transition_across_the_least_direct_gap_in_eV": 0.62, "spread_of_the_onset_of_absorption_between_polarisations_in_eV": 0, "absorption_coefficient_at_589_nm_in_per_μm": 48.98, "limiting_solar_efficiency_of_a_film_500_nm_thick_in_%": 27.9, "refractive_index_at_589_nm": 8.0, "refractive_index_at_589_nm_if_that_lies_below_the_direct_gap": null, "long-wave_refractive_index_by_independent_particles": 4.62, "electronic_permittivity_by_independent_particles": 21.32, "birefringence_at_589_nm": 0, "birefringence_at_589_nm_if_that_lies_below_the_direct_gap": null, "long-wave_birefringence_by_independent_particles": 0, "Abbe_number": null, "band_gap_by_G₀W₀_to_which_the_spectrum_is_moved_in_eV": 1.24}, "notes_on_the_results": {"notes": ["Optical spectrum by independent particles, in the DFT code with r²SCAN+rVV10, without excitons, local fields, phonons or spin–orbit coupling. Every transition is moved up by 0.23 eV, which makes the least direct gap the same as in G₀W₀ from r²SCAN, 1.24 eV. That is also its band gap.", "The transition across r²SCAN+rVV10's least direct gap, at L, is weak: its Kane energy 2|p|²/m is 0.62 eV, as a mean over polarisations. The first one at that point whose mean Kane energy is 1 eV or more lies 0.42 eV higher.", "Averaged over polarisations, absorption reaches 1 per μm (10⁴ cm⁻¹) at 1.46 eV, which is 0.21 eV above the band gap of 1.24 eV, and 10 per μm at 1.75 eV. At 589 nm (2.10 eV) it is 49 per μm.", "Up to 8 eV, the mean ε₂ has peaks of 76 at 2.4 eV, 4.8 at 6.7 eV and 5.3 at 7.3 eV.", "With the ions held, the mean permittivity is 21.32 in the static limit, for a long-wave index of 4.62. At 589 nm the refractive index is 8.00. That photon's energy lies above the direct gap, so the index there is the real part of a complex one, and can change fast with the wavelength. The index doesn't rise from 656 nm to 486, where it is 7.22 and 5.37, so it has no Abbe number.", "Sunlight (AM1.5G) offers 37.9 mA/cm² above the band gap of 1.24 eV, of which a film 500 nm thick on a mirror, with no reflection at its front, absorbs 32.1. With only the radiative loss of a perfect absorber with that gap, the film's efficiency would be 27.9%.", "With Pb, spin–orbit coupling could lower the edge by anything from almost nothing to about 1.2 eV, depending on which states form it, and any change that the coupling has been found to make in this crystal's gap is a guide to how much. If p, d or f levels of Pb and Te form a band edge, spin–orbit coupling mixes them, which can brighten a weak or forbidden transition, though not one that parity forbids."]}, "run_times": {"this_calculation": ["G₀W₀@r²SCAN quasiparticle energies with their ground state, 5 runs (2 atoms): from 3 s (2×2×2 k-mesh, 170 bands, 100 eV screening cutoff) to 2.3 min (2×2×2 k-mesh, 1,261 bands, 400 eV screening cutoff) on 4 vCPUs (Intel Xeon), summing to 3.9 min.", "G₀W₀@r²SCAN quasiparticle energies with their ground state (2 atoms, 2×2×2 k-mesh, 2,301 bands, 600 eV screening cutoff): 10 min on 16 vCPUs (Intel Xeon).", "r²SCAN+rVV10 single point with band energies (2 atoms, 5×5×5 k-mesh, bands at 17 k-points): 2 s on 4 vCPUs (Intel Xeon).", "r²SCAN+rVV10 single point with independent-particle optics, 2 runs (2 atoms, 6×6×6 k-mesh): 4 s (1 k-point for the optics, 5 empty bands) and 37 s (13 empty bands) on 4 vCPUs (Intel Xeon).", "Together these used 3.1 vCPU-hours."]}}